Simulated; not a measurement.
{"formula": "CsBeF3", "space_group": "Pnma", "property": "refractive index and optical absorption", "method": {"name": "r²SCAN by independent particles, moved to HSE06's gap, without excitons, local fields, phonons or spin–orbit coupling", "program": "dft", "known_error": "In our tests on 54 crystals with direct gaps over 1.2 eV, it missed the refractive index measured below the gap by 3% on average, while Abbe numbers were about a quarter too high, and absorption near the edge was often only half the measured."}, "notes": ["The onsets rest on HSE06's gap, which is too narrow in such halides, and leave out excitons, which lower a real edge and so take back part of that error. In our tests on five, that gap lay from 1.5 eV under the measured edge of absorption to 0.3 above it.", "The remaining notes are on the crystal's structure and ground state.", "The gap of a halide in r²SCAN is typically 25 to 35% too narrow, by our tests."], "structure": {"cell": {"a": 4.823, "b": 6.047, "c": 12.523}, "sites": [["Cs", "4c", 0.2337, 0.25, 0.105], ["Be", "4c", 0.319, 0.25, 0.8203], ["F", "4c", 0.1409, 0.25, 0.7135], ["F", "8d", 0.2368, 0.5392, 0.382]], "relaxed_in": "r²SCAN", "starting_structure": "a calculated one from the Materials Cloud three-dimensional crystals database, as copied in the data set Massive Atomic Diversity"}, "values": {"refractive_index_at_long_wavelengths": 1.41, "electronic_permittivity": 1.99, "refractive_index_at_589_nm": 1.42, "birefringence_at_long_wavelengths": 0.006, "birefringence_at_589_nm": 0.006, "abbe_number": 100, "onset_of_direct_absorption_at_1_per_μm_eV": 9.25, "onset_above_band_gap_eV": 0.33, "onset_of_direct_absorption_at_10_per_μm_eV": 10.16, "direct_absorption_at_589_nm_per_μm": 0, "efficiency_of_an_ideal_solar_cell_0.5_μm_thick_by_direct_absorption_percent": 0.0}, "ground_state": {"method": "r²SCAN", "program": "dft", "energy_above_hull_meV_per_atom": 0, "magnetic_order": "none"}, "notes_on_the_results": {"notes": ["Every transition is moved up by 1.29 eV, which makes the least direct gap 8.99 eV, as in HSE06. The band gap in HSE06 is 8.92 eV, and without phonons nothing is absorbed between the two.", "The transition across r²SCAN's least direct gap, at Γ, is weak: its Kane energy 2|p|²/m is 0.42 eV, as a mean over polarisations (0.00 along a, 1.3 along b and 0.00 along c). The first transition at that point whose mean Kane energy is 1 eV or more lies 0.23 eV higher.", "Some polarisation reaches 1 per μm at 9.10 eV, and at 9.53 eV all of them do, a spread of 0.43 eV. By axis, it is first reached at 9.23 eV along a, 9.10 eV along b and 9.53 eV along c.", "Up to 16 eV, the mean ε₂, smoothed, has peaks of 1.3 at 11.9 eV and 3.4 at 14.6 eV.", "The remaining notes are on the crystal's structure and ground state.", "The crystal's relaxation began in space group P2_12_12_1 with 20 atoms in the primitive cell, and ended within 0.03 Å of the higher symmetry of space group Pnma."]}, "run_times": {"this_property": ["HSE06 single point with band energies (20 atoms, 18 k-points, bands at 7 k-points): 27 s on 16 vCPUs (AMD EPYC).", "r²SCAN single point with independent-particle optics, 2 runs (20 atoms, 48 k-points): 24 s (1 k-point for the optics, 57 empty bands) and 9.9 min (89 empty bands) on 4 vCPUs (AMD EPYC).", "Together these used 48 vCPU-minutes."]}}